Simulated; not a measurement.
{"material": "amorphous SiO₂/largely crystalline HfO₂ with an oxide layer of 75% Y and 25% Mg", "family": "dipole layers between amorphous silica and largely crystalline hafnia", "design": {"dopant": "Mg", "codopant": "Y", "share": 75}, "added_cations_1e14_per_cm2": {"Mg": 1.81, "Y": 5.44}, "method": "Learned potentials made this structure. NEP89 quenched the two films, and PET-MAD relaxed them, and then, with every mass set to 25 u, melted the middle of the stack at 5000 K, held it at 3200 K for 4.5 ps, cooled it to 1400 K in 9 ps and then to 100 K, and relaxed it. r²SCAN at 500 eV (PAW, Γ point, dipole correction) then relaxed it for up to 12 steps, towards 0.12 eV/Å. Atoms tagged 0 stayed where the potentials put them, and those tagged 2 moved as one body. The undoped stacks' and crystalline oxides' values were calculated beforehand in the DFT code, with the same PAW files. A threshold shift is the vacuum step of a blank, which is the same stack with a layer of HfO₂, less this stack's.", "check_against_measurements": "This method missed its check: for six elements, differences between mean shifts were 0.32 V off, where 0.25 was allowed and predicting no change gives 0.44. That supports a large change's direction, and not its size. The other quantities are unchecked. Measured with Y alone, in other stacks: −0.14 V for 0.1 nm of its oxide, and −0.22 V for 0.7 nm (Zheng et al., IEEE Transactions on Electron Devices, 2022).", "limits": "There is no silicon channel, gate metal or fixed charge, and the layer was put at the interface by hand. The potentials have no explicit long-range electrostatics. PET-MAD's energies favour large dipoles more than r²SCAN's do, so it probably exaggerates differences between layers. The slab's free faces can set its gap. The melt's height is fixed by an assumed volume for each oxide, which the added thickness mostly repeats.", "note": "This is one small glass. Its step scatters from glass to glass by 0.6 to 1.2 V, depending on the layer, so only the mean of many is a prediction. A state's shares are as the DFT code divides it among the atoms, and another division would give other shares.", "zero_of_the_shifts": "The blank only adds HfO₂ to HfO₂, which should shift nothing, yet its vacuum step lies 0.26 ± 0.05 V from that of the stack with no layer, for an unknown cause. So the zero of these shifts is unsure by about that much, and those from the blank were mostly more negative than the measured ones.", "threshold_shift_of_all_cells_V": {"mean": -0.417, "standard_error": 0.074, "cells": 127, "mean_from_the_stack_with_no_layer": -0.151}, "r2SCAN": {"vacuum_step_hafnia_less_silica_eV": -0.41, "slab_gap_eV": 3.2, "highest_filled_state_shares": {"O": 0.96, "Si": 0.0, "Hf": 0.03, "Y": 0.01, "Mg": 0.0}, "lowest_empty_state_shares": {"O": 0.59, "Si": 0.34, "Hf": 0.01, "Y": 0.06, "Mg": 0.0}, "threshold_shift_V": -1.149, "largest_force_left_eV_per_angstrom": 0.08, "dopants": {"Mg": {"effective_coordination_number": 4.37, "oxygen_bond_angstrom": 2.044, "share_of_its_oxygens_on_Si": 0.33, "share_of_its_oxygens_on_Hf": 0.89}, "Y": {"effective_coordination_number": 5.03, "oxygen_bond_angstrom": 2.249, "share_of_its_oxygens_on_Si": 0.44, "share_of_its_oxygens_on_Hf": 0.68}}, "Si_O_Si_bridges": 40, "oxygens_on_one_Si": 15, "O_O_bonds": 0}, "structure_from_the_learned_potentials": {"cell_angstrom": [10.5, 10.5, 29.0], "elements": "O O Si O O O O Si Si O O Si O O O Si O O Si Si Si O O Si O O O Si O O Si Si O O O O O Si Si O O O Si Si O O Si O O Si O O O O O O O O O Si O Si Si O O O O Si Si O O Si O Hf O Hf O Hf Hf O O Hf Hf O O O O Hf O O O O O O O Hf O Hf O Hf O Hf O O Hf O O Hf O O O Hf O Hf O O O O O Hf O O O Hf O O O O Hf Hf O Hf Hf Hf O O O Hf O O O O O Hf O Y O O Y O Mg O O O Y Mg Y Y O O O O Y", "tags": "0111010001010011100100100000110011000100101011101110101000011010111101111122111211212222112221121111121221112222222211111211121212211212222112221111111111111111111", "positions_angstrom": [[2.293, 9.936, 7.217], [7.953, 9.626, 10.398], [6.43, 9.588, 9.824], [4.387, 2.6, 10.483], [10.026, 10.475, 7.422], [7.363, 6.173, 13.003], [7.614, 9.796, 6.113], [3.198, 8.731, 6.623], [0.568, 2.601, 8.69], [3.044, 7.516, 16.576], [9.346, 1.275, 5.325], [2.74, 9.501, 14.18], [1.461, 1.271, 8.698], [9.196, 4.045, 5.457], [9.974, 0.831, 16.48], [6.403, 6.709, 9.694], [9.021, 8.173, 13.37], [6.15, 9.936, 8.269], [1.002, 10.329, 8.116], [9.977, 2.171, 13.94], [3.392, 6.002, 7.499], [3.493, 7.612, 7.775], [8.521, 4.505, 11.234], [0.441, 7.893, 5.822], [5.853, 1.203, 6.307], [0.282, 7.858, 7.464], [1.754, 5.787, 7.565], [6.083, 5.442, 6.764], [7.943, 6.866, 10.369], [5.682, 0.27, 10.714], [0.398, 6.431, 8.274], [9.341, 2.633, 6.246], [7.359, 2.19, 11.052], [4.335, 5.721, 15.005], [2.081, 8.043, 5.55], [0.166, 2.857, 7.148], [4.703, 9.292, 6.141], [3.165, 3.99, 9.746], [6.062, 10.117, 6.652], [10.09, 9.16, 5.241], [4.298, 2.428, 13.203], [6.029, 2.026, 8.768], [3.242, 6.868, 15.109], [9.2, 10.286, 6.017], [2.049, 1.849, 11.67], [1.692, 3.646, 9.243], [1.312, 0.551, 12.406], [9.614, 5.577, 7.679], [6.035, 5.5, 10.756], [3.403, 2.727, 11.964], [9.764, 2.654, 9.715], [6.267, 6.156, 8.207], [3.641, 8.165, 14.15], [4.55, 5.86, 6.298], [2.568, 10.057, 12.64], [10.116, 6.56, 5.31], [7.469, 5.895, 5.991], [5.995, 3.833, 6.768], [8.076, 2.392, 7.226], [5.897, 1.827, 10.322], [3.134, 0.211, 15.184], [9.087, 5.544, 6.102], [8.868, 2.957, 11.036], [3.85, 4.76, 8.468], [0.849, 9.445, 9.428], [0.343, 6.622, 9.834], [5.713, 8.13, 9.976], [7.507, 5.699, 11.491], [6.465, 2.39, 7.25], [9.693, 2.582, 12.368], [3.049, 4.267, 11.342], [7.422, 7.627, 13.821], [6.424, 4.433, 20.126], [8.108, 0.612, 19.595], [4.608, 0.518, 21.749], [8.1, 1.78, 23.328], [1.657, 10.331, 17.478], [9.219, 6.445, 17.159], [8.171, 4.162, 19.221], [6.346, 2.931, 23.757], [0.805, 8.137, 18.629], [2.829, 8.669, 18.178], [9.847, 4.365, 22.226], [10.015, 3.744, 20.116], [4.608, 5.767, 21.744], [9.854, 0.489, 23.703], [1.097, 0.523, 21.745], [4.602, 7.027, 23.326], [6.616, 2.955, 15.767], [6.668, 8.873, 13.146], [9.856, 8.18, 23.755], [8.104, 8.496, 21.942], [4.605, 8.494, 21.937], [6.374, 10.207, 20.117], [0.837, 1.223, 13.864], [4.601, 1.78, 23.328], [4.809, 1.638, 17.888], [4.725, 5.883, 19.637], [8.612, 1.332, 14.261], [7.916, 1.438, 16.342], [4.716, 9.436, 18.013], [1.098, 1.78, 23.327], [9.238, 6.098, 19.35], [1.097, 3.247, 21.936], [1.1, 7.03, 23.322], [9.192, 9.255, 19.932], [8.063, 10.322, 17.771], [1.436, 1.412, 16.188], [6.357, 0.489, 23.7], [4.6, 3.241, 21.934], [2.85, 5.738, 23.688], [9.853, 9.617, 22.229], [8.096, 5.773, 21.745], [2.849, 4.36, 22.223], [8.098, 3.246, 21.938], [1.092, 5.771, 21.742], [2.969, 1.842, 19.847], [2.885, 4.56, 20.034], [9.634, 5.909, 15.242], [0.033, 7.611, 14.67], [1.261, 2.593, 17.935], [2.851, 8.178, 23.754], [2.998, 9.675, 20.062], [4.486, 0.398, 19.476], [0.501, 5.483, 17.467], [6.351, 5.738, 23.701], [6.095, 7.248, 20.019], [6.351, 8.179, 23.759], [10.226, 9.712, 17.915], [6.356, 9.613, 22.231], [8.108, 0.522, 21.747], [1.006, 2.178, 19.859], [7.994, 7.559, 19.89], [6.349, 4.364, 22.228], [7.778, 7.758, 17.954], [9.848, 2.931, 23.755], [2.851, 0.488, 23.696], [8.102, 7.027, 23.33], [2.85, 2.929, 23.753], [3.162, 7.045, 19.325], [10.48, 3.137, 15.098], [1.103, 8.497, 21.932], [9.847, 5.739, 23.698], [2.854, 9.613, 22.228], [4.895, 5.005, 17.85], [8.116, 10.315, 12.66], [10.165, 0.852, 19.359], [1.223, 9.145, 14.571], [6.121, 5.128, 16.018], [2.932, 2.792, 16.001], [0.789, 4.796, 15.656], [7.086, 7.281, 15.355], [1.712, 6.33, 14.673], [9.866, 8.315, 16.376], [4.793, 1.677, 15.403], [6.518, 9.107, 17.032], [9.961, 8.485, 10.529], [1.161, 6.075, 19.435], [7.9, 2.309, 18.483], [7.912, 4.918, 17.411], [10.432, 10.325, 11.907], [6.513, 0.207, 15.748], [3.457, 3.268, 18.131]]}, "structure_after_r2SCAN": {"cell_angstrom": [10.5, 10.5, 29.0], "elements": "O O Si O O O O Si Si O O Si O O O Si O O Si Si Si O O Si O O O Si O O Si Si O O O O O Si Si O O O Si Si O O Si O O Si O O O O O O O O O Si O Si Si O O O O Si Si O O Si O Hf O Hf O Hf Hf O O Hf Hf O O O O Hf O O O O O O O Hf O Hf O Hf O Hf O O Hf O O Hf O O O Hf O Hf O O O O O Hf O O O Hf O O O O Hf Hf O Hf Hf Hf O O O Hf O O O O O Hf O Y O O Y O Mg O O O Y Mg Y Y O O O O Y", "tags": "0111010001010011100100100000110011000100101011101110101000011010111101111122111211212222112221121111121221112222222211111211121212211212222112221111111111111111111", "positions_angstrom": [[2.293, 9.936, 7.217], [7.812, 9.596, 10.409], [6.303, 9.571, 9.832], [4.271, 2.577, 10.357], [10.026, 10.475, 7.422], [7.245, 5.962, 12.945], [7.614, 9.796, 6.113], [3.198, 8.731, 6.623], [0.568, 2.601, 8.69], [2.853, 7.362, 16.171], [9.346, 1.275, 5.325], [2.595, 9.309, 13.81], [1.461, 1.271, 8.698], [9.196, 4.045, 5.457], [9.841, 0.624, 16.21], [6.283, 6.721, 9.694], [8.79, 8.065, 13.211], [6.15, 9.936, 8.269], [1.002, 10.329, 8.116], [9.896, 2.092, 13.779], [3.392, 6.002, 7.499], [3.493, 7.612, 7.775], [8.397, 4.457, 11.001], [0.441, 7.893, 5.822], [5.853, 1.203, 6.307], [0.282, 7.858, 7.464], [1.754, 5.787, 7.565], [6.083, 5.442, 6.764], [7.808, 6.864, 10.38], [5.542, 0.264, 10.691], [0.398, 6.431, 8.274], [9.341, 2.633, 6.246], [7.277, 2.149, 11.036], [4.219, 5.563, 14.67], [2.081, 8.043, 5.55], [0.166, 2.857, 7.148], [4.703, 9.292, 6.141], [3.162, 3.964, 9.733], [6.062, 10.117, 6.652], [10.09, 9.16, 5.241], [4.276, 2.25, 13.018], [6.029, 2.026, 8.768], [3.091, 6.682, 14.722], [9.2, 10.286, 6.017], [1.918, 1.859, 11.564], [1.679, 3.661, 9.215], [1.183, 0.508, 12.215], [9.614, 5.577, 7.679], [5.894, 5.475, 10.694], [3.297, 2.673, 11.883], [9.724, 2.595, 9.653], [6.267, 6.156, 8.207], [3.462, 7.954, 13.721], [4.55, 5.86, 6.298], [2.449, 10.003, 12.318], [10.116, 6.56, 5.31], [7.469, 5.895, 5.991], [5.995, 3.833, 6.768], [8.076, 2.392, 7.226], [5.811, 1.816, 10.307], [2.999, -0.06, 14.89], [9.087, 5.544, 6.102], [8.795, 2.911, 10.948], [3.85, 4.76, 8.468], [0.844, 9.433, 9.415], [0.286, 6.648, 9.825], [5.557, 8.126, 9.93], [7.388, 5.606, 11.403], [6.465, 2.39, 7.25], [9.665, 2.677, 12.274], [3.004, 4.24, 11.332], [7.218, 7.464, 13.668], [6.265, 4.19, 19.817], [7.972, 0.412, 19.312], [4.466, 0.287, 21.446], [7.958, 1.549, 23.025], [1.515, 10.108, 17.194], [9.098, 6.269, 16.89], [8.029, 3.974, 18.928], [6.204, 2.7, 23.454], [0.649, 7.904, 18.33], [2.69, 8.433, 17.841], [9.704, 4.134, 21.923], [9.878, 3.542, 19.814], [4.465, 5.536, 21.441], [9.711, 0.258, 23.399], [0.955, 0.292, 21.442], [4.46, 6.796, 23.022], [6.472, 2.729, 15.525], [6.403, 8.629, 12.932], [9.714, 7.949, 23.452], [7.961, 8.265, 21.639], [4.463, 8.263, 21.634], [6.254, 9.946, 19.819], [0.743, 1.126, 13.703], [4.459, 1.549, 23.025], [4.754, 1.378, 17.608], [4.586, 5.651, 19.339], [8.516, 1.289, 14.043], [7.817, 1.249, 16.108], [4.579, 9.193, 17.664], [0.956, 1.549, 23.024], [9.101, 5.901, 19.072], [0.955, 3.016, 21.633], [0.957, 6.8, 23.019], [9.063, 9.07, 19.65], [7.899, 10.139, 17.486], [1.309, 1.219, 15.954], [6.215, 0.258, 23.397], [4.458, 3.01, 21.63], [2.707, 5.507, 23.384], [9.711, 9.386, 21.926], [7.954, 5.542, 21.442], [2.706, 4.13, 21.92], [7.955, 3.015, 21.635], [0.95, 5.54, 21.439], [2.849, 1.572, 19.539], [2.736, 4.309, 19.738], [9.47, 5.733, 14.961], [-0.117, 7.42, 14.377], [1.154, 2.399, 17.67], [2.708, 7.947, 23.45], [2.874, 9.405, 19.74], [4.37, 0.124, 19.179], [0.367, 5.305, 17.179], [6.209, 5.507, 23.398], [5.958, 7.013, 19.665], [6.208, 7.948, 23.456], [10.086, 9.489, 17.658], [6.214, 9.382, 21.928], [7.966, 0.291, 21.444], [0.884, 1.966, 19.581], [7.856, 7.36, 19.612], [6.207, 4.134, 21.925], [7.74, 7.627, 17.692], [9.706, 2.7, 23.452], [2.708, 0.257, 23.393], [7.96, 6.796, 23.026], [2.707, 2.698, 23.45], [3.026, 6.784, 18.945], [10.394, 2.984, 14.989], [0.96, 8.266, 21.628], [9.705, 5.508, 23.394], [2.711, 9.382, 21.925], [4.745, 4.77, 17.545], [7.818, 10.179, 12.69], [10.02, 0.672, 19.058], [1.047, 8.943, 14.074], [5.957, 4.882, 15.735], [2.87, 2.522, 15.756], [0.668, 4.674, 15.384], [6.892, 7.183, 15.215], [1.566, 6.122, 14.307], [9.771, 8.135, 16.068], [4.69, 1.375, 15.195], [6.433, 8.843, 16.656], [9.863, 8.526, 10.487], [1.025, 5.837, 19.155], [7.793, 2.122, 18.199], [7.751, 4.761, 17.135], [10.252, 10.375, 11.747], [6.527, -0.042, 15.302], [3.37, 3.01, 17.869]]}, "run_times": ["melt and quench of 2 cells with the learned potential PET-MAD, 64 runs (163 atoms): 2,088 to 6,359 s each on 4 vCPUs (AMD EPYC, Intel Xeon).", "r²SCAN relaxation, 127 runs (163 atoms): 118 to 863 s each on 16 vCPUs (AMD EPYC, Intel Xeon).", "HSE06 single point, 4 runs (163 atoms): 732 to 803 s each on 16 vCPUs (AMD EPYC, Intel Xeon)."]}